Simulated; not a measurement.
{"formula": "Rb2KGaBr4", "space_group": "P2/m", "property": "Bader charges", "method": {"name": "r²SCAN+rVV10, with Bader's analysis of the density", "program": "our DFT code", "known_error": "In our tests on over 100 crystals, our DFT code's and VASP's mean charges of an element differed by 0.01 e in the median, and by about 0.3 e at most, in perchlorates, where our DFT code's match a calculation with all the electrons."}, "notes": ["A Bader charge is not an oxidation state: in a salt it's usually smaller, and in an alloy it also counts how the atoms share the space.", "Our own script averages the atoms' charges, and gives any maximum of the density on a bond between two like atoms of a non-metal or metalloid to those atoms.", "The remaining notes are on the crystal's structure and ground state.", "The gap of a halide in r²SCAN+rVV10 is typically 25 to 35% too narrow, by our tests."], "values": {"mean_charges_e": {"Rb": 0.83, "K": 0.84, "Ga": 0.67, "Br": -0.79}, "mean_basin_volumes_Å3": {"Rb": 29.1, "K": 21.7, "Ga": 26.3, "Br": 45.4}}, "structure": {"cell": {"a": 8.093, "b": 4.679, "c": 8.098, "beta": 109.44}, "sites": [["Rb", "1a", 0, 0, 0], ["Rb", "1e", 0.5, 0.5, 0], ["K", "1f", 0, 0.5, 0.5], ["Ga", "1g", 0.5, 0, 0.5], ["Br", "2m", 0.2497, 0, 0.7324], ["Br", "2n", 0.2615, 0.5, 0.2705]], "relaxed_in": "r²SCAN+rVV10", "starting_structure": "a calculated one from the Alexandria database"}, "ground_state": {"method": "r²SCAN+rVV10", "program": "our DFT code", "energy_above_hull_meV_per_atom": 83, "magnetic_order": "none"}, "run_times": {"this_property": ["Our DFT code, r²SCAN+rVV10 single point with Bader charges (8 atoms, 128 k-points): 26 s on 4 vCPUs (Intel Xeon)."]}}